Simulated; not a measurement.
{"formula": "Ga2SiO4F2", "space_group": "Pnma", "property": "electronic permittivity and Born charges", "method": {"name": "HSE06 perturbation theory, with the ions held, on the structure from r²SCAN", "program": "dft", "known_error": "In our tests of HSE06 on 19 crystals without moments, the electronic permittivity was typically 2% from the measured one, and at worst 35% too low."}, "notes": ["The indices and the reflectance, at normal incidence, hold well below the gap and above the vibrations, and the polarisability is by Clausius and Mossotti's relation. A single permittivity is a mean over directions, and the single index and the reflectance follow from the mean electronic permittivity. The principal indices are listed lowest first, and the birefringence is their spread.", "Tensors have x along a and y in the plane of a and b, and a Born tensor is that of the atom at its site's listed position, with a row for each direction of the field. An element's sites are numbered in the structure's order.", "The structure's stability wasn't tested in HSE06.", "The remaining notes are on the crystal's structure and ground state.", "The gap in r²SCAN is typically 20 to 30% too narrow, by our tests."], "values": {"electronic_permittivity": 2.85, "refractive_index": 1.69, "principal_refractive_indices": [1.673, 1.687, 1.704], "birefringence": 0.031, "reflectance_below_the_gap": 0.066, "electronic_polarisability_Å3_per_formula_unit": 8.44, "electronic_permittivity_tensor": [[2.85, 0, 0], [0, 2.9, 0], [0, 0, 2.8]], "born_charges_e": [{"site": "Ga", "mean": 3.28, "tensor": [[3.28, 0.06, 0.09], [0.05, 3.41, -0.17], [-0.06, 0.16, 3.14]]}, {"site": "Si", "mean": 3.43, "tensor": [[3.48, 0, 0.14], [0, 3.22, 0], [-0.15, 0, 3.6]]}, {"site": "O1", "mean": -1.92, "tensor": [[-1.65, 0, 0.75], [0, -1.79, 0], [0.76, 0, -2.33]]}, {"site": "O2", "mean": -1.89, "tensor": [[-2.69, 0, 0.41], [0, -1.67, 0], [0.5, 0, -1.3]]}, {"site": "O3", "mean": -1.9, "tensor": [[-1.6, 0.05, -0.35], [0.02, -2.22, -0.57], [-0.37, -0.58, -1.88]]}, {"site": "F", "mean": -1.19, "tensor": [[-1.25, -0.24, 0.44], [-0.22, -1.07, 0.25], [0.43, 0.23, -1.25]]}]}, "structure": {"cell": {"a": 9.043, "b": 8.64, "c": 4.748}, "sites": [["Ga", "8d", 0.1287, 0.0843, 0.0992], ["Si", "4c", 0.4388, 0.25, 0.8965], ["O", "4c", 0.0269, 0.25, 0.3008], ["O", "4c", 0.2593, 0.25, 0.9556], ["O", "8d", 0.0111, 0.5954, 0.2172], ["F", "8d", 0.2483, 0.5648, 0.918]], "relaxed_in": "r²SCAN", "starting_structure": "a guess, made by putting other elements into another crystal's structure, and relaxing or resizing it with learned potentials"}, "ground_state": {"method": "r²SCAN", "program": "dft", "energy_above_hull_meV_per_atom": 0, "magnetic_order": "none"}, "run_times": {"this_property": ["HSE06 single point (36 atoms, 12 k-points): 37 s on 16 vCPUs (Intel Xeon).", "HSE06 DFPT permittivity and Born charges with their ground state (36 atoms, 12 k-points, further k-points of its own for the field's response): 3.1 min on 16 vCPUs (Intel Xeon).", "Together these used 59 vCPU-minutes."]}}